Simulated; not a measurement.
{"formula": "Ti4CoNi3", "space_group": "Pmma", "property": "plasma frequency and Fermi velocity", "method": {"name": "r²SCAN", "program": "The DFT code and BoltzTraP2 26.3.1", "known_error": "In our tests on 28 metals, its plasma frequencies missed the measured ones by 13% in the median and were mostly too high, most of all in the magnets Fe and FeSn, at 1.7 and 2.6 times the measured."}, "notes": ["BoltzTraP2 interpolated the bands from 16072 irreducible k-points. The sums over the Fermi surface are at 300 K, without spin–orbit coupling. The plasma frequency is Drude's, unscreened. All electrons are taken to have one mean free path λ, which isn't calculated. Correlations that make electrons heavier are left out.", "These are the figures of the magnetic order that is given, and can change much with that order.", "The remaining notes are on the crystal's structure and ground state.", "r²SCAN puts the magnetic metals Cr, Fe and Co too low in energy beside many of their compounds, so one that has been made can seem unstable, most of all where that element is among its competing phases.", "r²SCAN can give a metal moments that are too large, or that the real one lacks, and can choose the wrong order."], "structure": {"cell": {"a": 8.475, "b": 5.89, "c": 4.291}, "sites": [["Ti", "4g", 0, 0.2488, 0], ["Ti", "4k", 0.25, 0.2482, 0.4733], ["Co", "2c", 0, 0, 0.5], ["Ni", "2d", 0, 0.5, 0.5], ["Ni", "2e", 0.25, 0, 0.9554], ["Ni", "2f", 0.25, 0.5, 0.948]], "relaxed_in": "r²SCAN", "starting_structure": "a calculated one from the Alexandria database"}, "values": {"plasma_frequency_eV": 3.37, "rms_fermi_velocity_1e5_m_per_s": 2.56, "resistivity_times_mean_free_path_1e-16_ohm_m2": 12.2, "lowest_plasma_frequency_eV": 3.06, "highest_plasma_frequency_eV": 3.9, "resistivity_times_mean_free_path_along_best_axis_1e-16_ohm_m2": 9.21, "resistivity_times_mean_free_path_along_worst_axis_1e-16_ohm_m2": 14.6, "spin_polarisation_of_current_percent": -12}, "ground_state": {"method": "r²SCAN", "program": "dft", "energy_above_hull_meV_per_atom": 59, "magnetic_order": "ferrimagnetic"}, "notes_on_the_results": {"notes": ["The plasma frequency is 3.90 eV along b, 3.07 along a and 3.06 along c, with a root mean square of 3.37.", "The resistivity times λ is 9.21 × 10⁻¹⁶ Ω m² along b, 14.4 along a and 14.6 along c, with a harmonic mean of 12.2.", "The mean plasma frequency is 2.24 eV for the majority spin and 2.52 eV for the minority spin, which add in squares. In these sums the two spins have 0.53 and 0.35 states per eV and atom, with root-mean-square velocities of 2.20 and 3.03 × 10⁵ m/s. With one relaxation time, the current's spin polarisation is 12%, in favour of the minority spin."]}, "run_times": {"this_property": ["r²SCAN single point with band energies, 94 runs (16 atoms, 480 k-points, spin-polarised): from 37 s (bands at 72 k-points) to 3.9 min (bands at 330 k-points) on 16 vCPUs, summing to 2.5 h.", "BoltzTraP2, band interpolation and Boltzmann transport, 5 runs (16 atoms): from 6 s (26 bands, 72 irreducible k-points) to 63 s (29 bands, 2,856 irreducible k-points) on 4 vCPUs, summing to 99 s.", "BoltzTraP2, band interpolation and Boltzmann transport, 2 runs (16 atoms, 29 bands): 4.3 min (7,920 irreducible k-points) and 21 min (16,072 irreducible k-points) on 32 vCPUs (AMD EPYC).", "Together these used 54 vCPU-hours."]}}